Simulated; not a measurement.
{"formula": "SrNiAl4", "space_group": "Pmma", "property": "relaxed structure and formation energy", "method": {"name": "r²SCAN", "program": "dft", "known_error": "On alloys and other crystals with few anions or none in our tests, it missed measured formation enthalpies by 0.05 eV per atom and volumes by 1.5% on average. Its competing phases and elements may have used any of our builds. Put on one zero, their energies agreed within 0.13 meV per atom in nine of ten, but about one magnetic run in fifty ended in another state."}, "notes": ["A learned potential took the relaxation's first steps, and DFT finished it. No distortion of lower symmetry was looked for, except any that an order of spins or orbitals brings, so the crystal may be unstable against one.", "The hull is built from a list of measured and predicted phases of these elements, in the same method. Most of those were relaxed by a learned potential and then loosely by DFT, which in a few left the potential's cell as it was.", "In our tests the cohesive energies of 22 transition metals missed by 0.4 eV per atom on average, and a compound carries its elements' errors in proportion.", "The states at the Fermi level are averaged over about 0.1 eV.", "A label such as Al1 counts that element's sites, in the structure's order.", "The formation energy is relative to fcc Sr (ferromagnetic in r²SCAN, unlike the real metal; the moments lower that metal by about 8 meV per Sr atom), ferromagnetic fcc Ni and fcc Al."], "structure": {"cell": {"a": 7.715, "b": 3.986, "c": 7.435}, "sites": [["Sr", "2e", 0.25, 0, 0.4075], ["Ni", "2e", 0.25, 0, 0.8336], ["Al", "2a", 0, 0, 0], ["Al", "2f", 0.25, 0.5, 0.056], ["Al", "4j", 0.0719, 0.5, 0.7368]], "relaxed_in": "r²SCAN", "before_relaxation": {"source": "a calculated one from the Alexandria database", "space_group": "Pmma", "cell": {"a": 7.775, "b": 4.004, "c": 7.412}, "sites": [["Sr", "2e", 0.25, 0, 0.4043], ["Ni", "2e", 0.25, 0, 0.8308], ["Al", "2a", 0, 0, 0], ["Al", "2f", 0.25, 0.5, 0.0563], ["Al", "4j", 0.0697, 0.5, 0.7309]]}}, "values": {"formation_energy_eV_per_atom": -0.418, "energy_above_hull_meV_per_atom": 15, "cohesive_energy_eV_per_atom": 3.89, "band_gap_eV": 0.0, "states_at_fermi_level_per_eV_per_atom": 0.27, "unenhanced_sommerfeld_coefficient_mJ_per_K2_per_mol_of_atoms": 0.65, "density_g_per_cm3": 3.69, "volume_Å3_per_atom": 19.06, "magnetic_order": "none", "dimensions_of_bonding": 3, "is_polar": false, "nearest_neighbours_Å": {"Ni–Al": 2.29, "Sr–Ni": 3.17}, "neighbours": {"Sr": "1 Ni at 3.17 Å, 12 Al at 3.29 to 3.59 Å and 4 Sr (2 at 3.99 and 2 at 4.10 Å)", "Ni": "8 Al (2 at 2.29, 4 at 2.53 and 2 at 2.59 Å) and 1 Sr at 3.17 Å", "Al1": "2 Ni at 2.29 Å (180° apart), 8 Al (4 at 2.80 and 4 at 2.85 Å) and 2 Sr at 3.59 Å", "Al2": "2 Ni at 2.59 Å, 8 Al (2 at 2.74, 4 at 2.80 and 2 at 2.92 Å) and 2 Sr at 3.29 Å [distorted cuboctahedron]", "Al3": "2 Ni at 2.53 Å, 5 Al at 2.74 to 2.92 Å and 4 Sr (2 at 3.36 and 2 at 3.44 Å)"}, "shortest_distances_of_other_pairs_Å": {"Ni–Ni": 3.99}, "lowest_mixture_of_other_formulas": [{"formula": "Ni2Al3", "space_group": "P-3m1", "share_of_atoms": 0.417, "formation_energy_eV_per_atom": -0.64, "structure_is_from": "the Materials Project"}, {"formula": "SrAl2", "space_group": "Imma", "share_of_atoms": 0.375, "formation_energy_eV_per_atom": -0.3, "structure_is_from": "the Materials Project"}, {"formula": "SrAl4", "space_group": "I4/mmm", "share_of_atoms": 0.208, "formation_energy_eV_per_atom": -0.26, "structure_is_from": "the Materials Project"}], "energy_above_that_mixture_meV_per_atom": 15}, "notes_on_the_results": {"notes": ["Learned potentials relaxed some other structures of this formula and put them higher, and DFT didn't calculate them. The nearest is in space group Cmcm, and is estimated to lie about 65 meV per atom higher.", "The relaxed crystal is itself among the listed phases, one from Alexandria.", "No lower state came from starting with parallel or opposed spins.", "Its electrons could fill whole bands, but these overlap the next by at least 1.38 eV."]}, "run_times": {"relaxation_and_ground_state": ["The learned potential PET-OMat, first guess at the structure, which DFT may not use (12 atoms): 7 s on 4 vCPUs (Intel Xeon).", "r²SCAN single point, 12 runs: from 11 s (12 atoms, 400 k-points) to 45 s (24 atoms, 96 k-points, spin-polarised, light settings) on 4 vCPUs, summing to 4.8 min.", "r²SCAN relaxation, 2 runs (12 atoms): 15 s (168 k-points, 6 steps) and 22 s (400 k-points, 4 steps) on 4 vCPUs (Intel Xeon 6975P-C).", "r²SCAN single point with band energies (12 atoms, 192 k-points, bands at 166 k-points): 18 s on 4 vCPUs (Intel Xeon 6975P-C).", "Together these used 23 vCPU-minutes."]}}